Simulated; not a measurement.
{"material": "amorphous SiO₂/largely crystalline HfO₂ with an oxide layer of 50% Rb and 50% Tb", "family": "dipole layers between amorphous silica and largely crystalline hafnia", "design": {"dopant": "Rb", "codopant": "Tb", "share": 50}, "added_cations_1e14_per_cm2": {"Rb": 3.63, "Tb": 3.63}, "method": "Learned potentials made this structure. NEP89 quenched the two films, and PET-MAD relaxed them, and then, with every mass set to 25 u, melted the middle of the stack at 5000 K, held it at 3200 K for 4.5 ps, cooled it to 1400 K in 9 ps and then to 100 K, and relaxed it. r²SCAN in our DFT code at 500 eV (PAW, Γ point, dipole correction) then relaxed it for up to 12 steps, towards 0.12 eV/Å. Atoms tagged 0 stayed where the potentials put them, and those tagged 2 moved as one body. The undoped stacks' and crystalline oxides' values were calculated beforehand in our DFT code, with the same PAW files. A threshold shift is the vacuum step of a blank, which is the same stack with a layer of HfO₂, less this stack's. The learned potential is poor for open 4f shells, so it melted Y in place of Tb, and only the DFT relaxation tells the two apart. There Tb is trivalent, with its 4f electrons held in the core, so their levels are left out of the gap.", "check_against_measurements": "This method missed its check: for six elements, differences between mean shifts were 0.32 V off, where 0.25 was allowed and predicting no change gives 0.44. That supports a large change's direction, and not its size. The other quantities are unchecked. No measured shift was compared for Rb. No measured shift was compared for Tb.", "limits": "There is no silicon channel, gate metal or fixed charge, and the layer was put at the interface by hand. The potentials have no explicit long-range electrostatics. PET-MAD's energies favour large dipoles more than r²SCAN's do, so it probably exaggerates differences between layers. The slab's free faces can set its gap. The melt's height is fixed by an assumed volume for each oxide, which the added thickness mostly repeats.", "note": "This is one small glass. Its step scatters from glass to glass by 0.6 to 1.2 V, depending on the layer, so only the mean of many is a prediction. A state's shares are as our DFT code divides it among the atoms, and another division would give other shares.", "caution": "Some of these results are doubtful; see the notes after them.", "zero_of_the_shifts": "The blank only adds HfO₂ to HfO₂, which should shift nothing, yet its vacuum step lies 0.26 ± 0.05 V from that of the stack with no layer, for an unknown cause. So the zero of these shifts is unsure by about that much, and those from the blank were mostly more negative than the measured ones.", "threshold_shift_of_all_cells_V": {"mean": -1.155, "standard_error": 0.095, "cells": 125, "mean_from_the_stack_with_no_layer": -0.887}, "r2SCAN": {"vacuum_step_hafnia_less_silica_eV": -3.51, "slab_gap_eV": 1.676, "highest_filled_state_shares": {"Si": 0.05, "O": 0.94, "Hf": 0.0, "Tb": 0.0, "Rb": 0.01}, "lowest_empty_state_shares": {"Si": 0.0, "O": 0.4, "Hf": 0.6, "Tb": 0.0, "Rb": 0.0}, "threshold_shift_V": 2.117, "largest_force_left_eV_per_angstrom": 0.11, "dopants": {"Rb": {"effective_coordination_number": 4.91, "oxygen_bond_angstrom": 2.866, "share_of_its_oxygens_on_Si": 0.89, "share_of_its_oxygens_on_Hf": 0.11}, "Tb": {"effective_coordination_number": 5.38, "oxygen_bond_angstrom": 2.268, "share_of_its_oxygens_on_Si": 0.5, "share_of_its_oxygens_on_Hf": 0.6}}, "Si_O_Si_bridges": 42, "oxygens_on_one_Si": 12, "O_O_bonds": 0}, "structure_from_the_learned_potentials": {"cell_angstrom": [10.5, 10.5, 29.0], "elements": "Si O O O O O O O O O Si Si O Si O O O O O Si O O Si Si Si O O Si O O O O O Si Si Si Si O O O Si O Si O O Si O Si O O O O O O O Si Si O O Si O Si Si O O Si O O O O O Si Hf Hf O Hf Hf O O O Hf O Hf O O O O O O O O O O O Hf Hf O O O O O O O O O O O Hf O O O Hf O Hf Hf O Hf O O Hf O Hf Hf O O Hf O O Hf O O Hf Hf O Hf O O O Hf O Hf O O Hf Tb Rb Rb Rb Tb O O O O O Rb O O Tb O Tb", "tags": "0100100000001111101000011001101000111101010101101010101100100110000111101112121222122222222111221122211212211212121112121222111221112121111212211111111111111111", "positions_angstrom": [[1.001, 0.464, 6.114], [0.753, 9.863, 10.164], [0.733, 9.462, 5.488], [10.414, 1.648, 5.773], [3.62, 6.783, 10.894], [9.079, 9.995, 8.452], [3.467, 5.588, 7.327], [7.79, 6.24, 5.126], [2.524, 7.428, 5.501], [0.857, 7.606, 7.439], [3.625, 1.691, 6.578], [9.263, 5.832, 5.709], [7.47, 2.956, 15.185], [9.38, 8.504, 14.095], [4.233, 4.423, 12.06], [3.31, 5.19, 14.497], [8.34, 6.569, 11.274], [1.061, 4.887, 7.676], [8.159, 8.521, 12.951], [0.24, 6.236, 8.069], [2.949, 3.075, 7.065], [9.174, 3.035, 7.806], [0.988, 7.881, 5.837], [9.104, 5.463, 10.358], [3.101, 5.182, 11.114], [4.939, 6.402, 5.178], [7.831, 2.153, 5.748], [9.37, 2.478, 10.916], [10.358, 6.273, 9.647], [4.55, 7.909, 7.259], [4.644, 1.271, 10.319], [6.599, 3.22, 7.806], [0.977, 0.293, 7.72], [2.572, 4.368, 7.939], [7.548, 4.496, 14.634], [0.01, 0.162, 9.064], [8.937, 6.534, 16.244], [7.62, 9.032, 10.34], [10.41, 6.859, 5.117], [5.888, 7.884, 11.849], [3.802, 6.824, 6.294], [7.906, 2.467, 10.13], [9.294, 2.764, 6.182], [8.002, 4.905, 9.321], [5.089, 1.95, 5.91], [7.54, 7.967, 11.568], [2.884, 4.434, 9.602], [7.906, 3.385, 8.783], [9.31, 1.887, 12.397], [3.947, 0.714, 7.812], [9.754, 10.041, 14.34], [9.305, 6.053, 7.333], [10.303, 1.678, 9.835], [6.349, 5.993, 7.288], [1.743, 5.217, 11.971], [4.465, 4.361, 13.731], [7.565, 9.588, 8.782], [6.233, 4.165, 5.352], [6.075, 4.938, 14.004], [6.339, 5.727, 5.682], [6.504, 0.295, 8.557], [4.889, 0.3, 9.125], [4.874, 7.774, 10.539], [2.498, 0.951, 5.667], [7.126, 8.416, 7.763], [6.422, 2.822, 6.219], [9.533, 4.225, 5.457], [7.612, 5.531, 16.02], [5.764, 6.916, 9.514], [4.587, 2.825, 14.268], [4.581, 9.208, 9.8], [5.906, 7.376, 7.994], [1.776, 2.795, 19.809], [5.152, 2.876, 19.743], [0.044, 1.682, 20.042], [8.803, 7.031, 23.455], [3.57, 5.523, 18.513], [1.799, 8.285, 21.87], [1.897, 6.558, 18.146], [1.802, 0.311, 22.065], [3.552, 9.697, 22.354], [5.301, 8.285, 21.872], [8.931, 2.929, 19.767], [0.055, 5.881, 23.878], [3.552, 3.074, 23.825], [8.802, 5.559, 22.068], [0.052, 8.321, 23.827], [5.3, 3.035, 21.869], [7.048, 3.073, 23.824], [7.051, 8.324, 23.83], [3.553, 0.634, 23.879], [3.561, 6.893, 20.011], [3.505, 4.21, 20.135], [0.002, 6.91, 19.79], [3.552, 4.446, 22.354], [0.052, 9.696, 22.356], [3.457, 1.253, 16.587], [1.763, 1.365, 18.399], [0.052, 3.073, 23.823], [7.051, 0.634, 23.883], [1.802, 3.036, 21.869], [7.032, 9.432, 20.134], [0.194, 4.231, 20.154], [3.552, 5.884, 23.881], [5.16, 6.624, 18.061], [8.801, 8.286, 21.872], [5.304, 0.31, 22.064], [7.04, 10.438, 18.081], [6.749, 0.388, 16.225], [5.301, 5.56, 22.065], [0.87, 2.996, 14.827], [7.051, 9.696, 22.358], [5.181, 9.349, 18.15], [1.803, 7.031, 23.452], [3.535, 0.192, 18.522], [1.795, 9.443, 18.269], [5.314, 8.032, 19.71], [8.801, 0.309, 22.069], [8.992, 4.168, 18.234], [5.302, 1.781, 23.452], [8.869, 9.383, 18.145], [8.802, 1.782, 23.454], [5.301, 7.031, 23.454], [7.05, 5.884, 23.878], [3.562, 9.42, 20.205], [10.436, 0.257, 18.534], [3.541, 1.65, 20.009], [0.052, 0.634, 23.879], [1.803, 1.783, 23.452], [7.078, 6.886, 19.85], [0.016, 9.422, 20.21], [1.791, 8.054, 19.716], [7.05, 4.447, 22.354], [8.422, 1.327, 18.726], [0.053, 4.447, 22.353], [5.594, 1.38, 18.514], [7.007, 3.832, 20.103], [8.826, 6.756, 17.888], [8.768, 8.082, 19.713], [1.804, 5.561, 22.062], [0.123, 5.467, 18.333], [3.548, 8.324, 23.824], [8.801, 3.035, 21.87], [1.704, 2.317, 16.494], [5.507, 2.158, 16.116], [1.287, 7.993, 11.576], [5.512, 7.764, 14.99], [6.334, 1.435, 12.244], [9.461, 1.68, 14.579], [10.376, 5.778, 16.225], [8.959, 4.73, 13.929], [8.599, 7.88, 15.451], [9.737, 4.107, 11.029], [5.073, 3.973, 17.997], [2.239, 1.644, 11.33], [0.026, 1.224, 16.663], [1.767, 3.915, 17.933], [7.0, 5.331, 18.291], [0.013, 7.388, 13.815], [0.739, 5.229, 13.958]]}, "structure_after_r2SCAN": {"cell_angstrom": [10.5, 10.5, 29.0], "elements": "Si O O O O O O O O O Si Si O Si O O O O O Si O O Si Si Si O O Si O O O O O Si Si Si Si O O O Si O Si O O Si O Si O O O O O O O Si Si O O Si O Si Si O O Si O O O O O Si Hf Hf O Hf Hf O O O Hf O Hf O O O O O O O O O O O Hf Hf O O O O O O O O O O O Hf O O O Hf O Hf Hf O Hf O O Hf O Hf Hf O O Hf O O Hf O O Hf Hf O Hf O O O Hf O Hf O O Hf Tb Rb Rb Rb Tb O O O O O Rb O O Tb O Tb", "tags": "0100100000001111101000011001101000111101010101101010101100100110000111101112121222122222222111221122211212211212121112121222111221112121111212211111111111111111", "positions_angstrom": [[1.001, 0.464, 6.114], [0.702, 9.739, 10.172], [0.733, 9.462, 5.488], [10.414, 1.648, 5.773], [3.552, 6.849, 10.784], [9.079, 9.995, 8.452], [3.467, 5.588, 7.327], [7.79, 6.24, 5.126], [2.524, 7.428, 5.501], [0.857, 7.606, 7.439], [3.625, 1.691, 6.578], [9.263, 5.832, 5.709], [7.472, 2.936, 14.944], [9.368, 8.443, 13.829], [4.12, 4.49, 11.98], [3.479, 4.952, 14.658], [8.28, 6.555, 11.237], [1.061, 4.887, 7.676], [8.033, 8.554, 12.868], [0.24, 6.236, 8.069], [2.949, 3.075, 7.065], [9.174, 3.035, 7.806], [0.988, 7.881, 5.837], [9.108, 5.47, 10.336], [3.054, 5.268, 11.0], [4.939, 6.402, 5.178], [7.831, 2.153, 5.748], [9.408, 2.456, 10.836], [10.348, 6.276, 9.644], [4.55, 7.909, 7.259], [4.668, 1.274, 10.315], [6.599, 3.22, 7.806], [0.977, 0.293, 7.72], [2.572, 4.368, 7.939], [7.482, 4.431, 14.308], [0.03, 0.095, 9.063], [8.962, 6.449, 15.865], [7.563, 9.051, 10.335], [10.41, 6.859, 5.117], [5.817, 7.872, 11.813], [3.802, 6.824, 6.294], [7.931, 2.445, 10.108], [9.294, 2.764, 6.182], [7.992, 4.892, 9.338], [5.089, 1.95, 5.91], [7.464, 7.932, 11.494], [2.891, 4.421, 9.575], [7.906, 3.385, 8.783], [9.31, 1.842, 12.299], [3.947, 0.714, 7.812], [9.911, 9.92, 14.063], [9.305, 6.053, 7.333], [10.359, 1.642, 9.804], [6.349, 5.993, 7.288], [1.696, 5.347, 11.82], [4.444, 4.235, 13.578], [7.565, 9.588, 8.782], [6.233, 4.165, 5.352], [6.022, 4.832, 13.732], [6.339, 5.727, 5.682], [6.504, 0.295, 8.557], [4.895, 0.321, 9.101], [4.836, 7.799, 10.473], [2.498, 0.951, 5.667], [7.126, 8.416, 7.763], [6.422, 2.822, 6.219], [9.533, 4.225, 5.457], [7.61, 5.508, 15.632], [5.769, 6.92, 9.516], [4.58, 2.64, 13.886], [4.567, 9.233, 9.767], [5.906, 7.376, 7.994], [1.856, 2.603, 19.29], [5.211, 2.667, 19.232], [0.121, 1.488, 19.534], [8.871, 6.813, 22.931], [3.625, 5.315, 17.892], [1.867, 8.067, 21.347], [1.936, 6.367, 17.628], [1.87, 0.093, 21.542], [3.62, 9.479, 21.83], [5.37, 8.067, 21.349], [9.0, 2.718, 19.245], [0.123, 5.663, 23.355], [3.62, 2.856, 23.302], [8.87, 5.341, 21.545], [0.12, 8.103, 23.304], [5.368, 2.817, 21.345], [7.116, 2.855, 23.301], [7.119, 8.106, 23.306], [3.621, 0.416, 23.355], [3.626, 6.676, 19.442], [3.576, 4.021, 19.589], [0.083, 6.708, 19.328], [3.62, 4.228, 21.83], [0.12, 9.478, 21.833], [3.522, 1.04, 16.117], [1.861, 1.164, 17.918], [0.121, 2.855, 23.3], [7.119, 0.416, 23.36], [1.87, 2.818, 21.346], [7.096, 9.232, 19.623], [0.257, 4.028, 19.654], [3.621, 5.666, 23.358], [5.228, 6.424, 17.537], [8.869, 8.068, 21.349], [5.372, 0.092, 21.541], [7.136, 10.236, 17.548], [6.986, 0.322, 15.714], [5.369, 5.342, 21.542], [0.803, 2.862, 14.453], [7.12, 9.478, 21.835], [5.275, 9.145, 17.594], [1.872, 6.813, 22.929], [3.612, 0.004, 18.002], [1.865, 9.241, 17.759], [5.368, 7.827, 19.169], [8.869, 0.091, 21.546], [9.069, 3.953, 17.72], [5.371, 1.563, 22.929], [8.957, 9.191, 17.673], [8.87, 1.564, 22.93], [5.369, 6.813, 22.931], [7.118, 5.666, 23.355], [3.645, 9.208, 19.68], [10.534, 0.05, 18.059], [3.617, 1.449, 19.513], [0.121, 0.416, 23.356], [1.871, 1.565, 22.929], [7.113, 6.69, 19.386], [0.098, 9.212, 19.716], [1.868, 7.834, 19.188], [7.118, 4.229, 21.83], [8.477, 1.122, 18.244], [0.121, 4.229, 21.83], [5.67, 1.151, 18.033], [7.076, 3.61, 19.602], [8.881, 6.56, 17.515], [8.829, 7.885, 19.223], [1.873, 5.343, 21.539], [0.182, 5.278, 17.861], [3.616, 8.107, 23.301], [8.869, 2.817, 21.347], [1.772, 2.161, 15.997], [5.55, 2.027, 15.715], [1.757, 8.538, 12.029], [5.47, 7.543, 14.692], [6.486, 1.002, 12.075], [9.347, 1.494, 14.407], [10.363, 5.645, 15.787], [8.797, 4.706, 13.5], [8.653, 7.87, 15.237], [9.781, 4.098, 11.006], [5.138, 3.739, 17.484], [2.32, 1.856, 11.212], [0.103, 1.078, 16.272], [1.816, 3.726, 17.44], [7.052, 5.123, 17.831], [-0.106, 7.272, 13.448], [0.449, 5.08, 13.518]]}, "notes_on_the_results": {"known_limit": "Where our DFT code holds a lanthanide's 4f shell in the core, it uses pslibrary's PAW files with an added f projector. That projector was set by agreement with VASP, so a repeat in VASP isn't wholly independent. "}, "run_times": ["melt and quench of 2 cells with the learned potential PET-MAD, 64 runs (160 atoms): 2,003 to 4,885 s each on 4 vCPUs (AMD EPYC, Intel Xeon).", "r²SCAN relaxation in our DFT code, 125 runs (160 atoms): 117 to 984 s each on 16 vCPUs (AMD EPYC, Intel Xeon).", "HSE06 single point in our DFT code, 4 runs (160 atoms): 508 to 634 s each on 16 vCPUs (AMD EPYC)."]}